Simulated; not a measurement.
{"material": "amorphous C₇₆H₁₃Si₁₁ at 2.675 g/cm³", "nominal_atomic_percent": {"C": 76.0, "H": 13.0, "Si": 11.0}, "how_its_cells_were_made": "Learned potentials (NEPs) cooled 6 melts of about 108 atoms (starting temperature 4000 K) at 35 to 140 K/ps, at the stated density. Of several coolings of each, the amorphous one of lowest energy was annealed by the learned potential PET-MAD. The amorphous ones were 3 from NEP89. VASP, in r²SCAN+rVV10 without spin, then relaxed each glass's atoms at 0 K. Springs hindered gas molecules from forming while it was hot. The density is an input. So fast a quench leaves far more dangling bonds than a real film has, and the composition may really crystallise or unmix.", "cells": 3, "density": {"method": "It's an input.", "g_per_cm3": 2.68}, "pressure": {"method": "The static pressure at that density, in r²SCAN+rVV10 by our DFT code.", "known_error": "It was within 1.5 GPa of VASP's in 19 films. It depends on the quench, and isn't a prediction of a deposited film's stress.", "gpa": 9.2}, "thermal_conductivity": {"method": "Calculated by the harmonic theory of Allen and Feldman, in r²SCAN+rVV10 without spin, by our plane-wave PAW DFT code. That relaxed each cell's atoms again at its volume, to 0.003 eV/Å, and found its force constants by perturbation theory, at 500 eV and the k-point (¼, ¼, ¼). They were interpolated to 4×4×4 wavevectors. The long-ranged forces of the Born charges are left out in every cell, where the filled and empty levels at that k-point, which may be a defect's, lie within 0.5 eV, and the levels there are smeared by 0.05 eV. A mode's diffusivity sums its couplings to the others by the heat flux, and we gave that sum's delta function a Gaussian's standard deviation of 2.4 to 2.6 meV, which is four spacings of the lower half of the modes. The modes have Bose–Einstein statistics, and the structure is frozen at every temperature. Anharmonicity, the long free paths of sound waves, any electrons' heat and a film's interfaces are left out.", "known_error": "It failed its check, and can read far too low. For 17 films of silicon nitride, silicon and carbon at room temperature, it gave a median 0.7 of the measured value, and 0.4 to 1.0 for eight in ten. It told them apart no better than one constant does. Hydrogenated silicon came out at a third of the measured value, and a bulk diamond-like carbon at under a tenth. Three carbon films read 0.8 to 1.5 at room temperature, and 0.4 to 0.9 at 100 K.", "numerical_tests": "In tests on ten networks' cells, more k-points moved the value at 300 K by 1% or less, and the Born charges' forces by up to 3%. Twice the atoms raised silicon's by 11%. VASP's force constants, with our own sum, agreed within about 1% in one cell.", "cautions": ["Some of these results are doubtful; see the notes after them."], "at_300_k_w_per_m_k": 1.43, "its_standard_error_over_the_cells": 0.04, "by_cell_at_300_k_w_per_m_k": {"1": 1.46, "2": 1.35, "3": 1.49}, "thermal_diffusivity_at_300_k_mm2_per_s": 0.71, "by_temperature_w_per_m_k": {"100 K": 0.419, "150 K": 0.726, "200 K": 1.0, "250 K": 1.24, "300 K": 1.43, "400 K": 1.71, "500 K": 1.89, "600 K": 2.01}, "notes_on_the_results": {"cautions": ["In every cell, halving or doubling the Gaussian changes the value at 100 K by 17 to 26%."]}}, "minimum_thermal_conductivity": {"method": "Cahill and Pohl's formula, for comparison, with the speeds of sound from Voigt's averages of VASP's r²SCAN+rVV10 elastic constants. For those a learned potential proposed how the ions follow a strain.", "known_error": "For 17 films, the value at 300 K was a median 0.75 of the measured one, and 0.55 to 1.5 for eight in ten. It told them apart no better than one constant does.", "longitudinal_and_transverse_speeds_km_per_s": [12.1, 6.97], "at_300_k_w_per_m_k": 1.9, "at_high_temperature_w_per_m_k": 3.7}, "thermodynamics": {"method": "Our harmonic sums over the same r²SCAN+rVV10 modes of our DFT code, at constant volume.", "known_error": "They weren't checked against measurements. They leave out anharmonicity, expansion, the glass transition and the configurational entropy.", "heat_capacity_j_per_g_k": {"100 K": 0.132, "150 K": 0.28, "200 K": 0.442, "250 K": 0.603, "300 K": 0.755, "400 K": 1.02, "500 K": 1.22, "600 K": 1.38}, "vibrational_entropy_at_300_k_j_per_k_and_mole_of_atoms": 5.9, "zero_point_energy_mev_per_atom": 172.0}, "vibrations": {"method": "Our sums over the same harmonic r²SCAN+rVV10 modes and Allen–Feldman diffusivities of our DFT code, with the cells pooled. A participation ratio is 1 where all atoms share a mode's energy equally.", "known_error": "They weren't checked against measurements. In four cells of various glasses, VASP's wavenumbers agreed within about 5 cm⁻¹ (root mean square). So small a cell describes the lowest band poorly, and overstates a localised mode's participation ratio.", "columns": ["per cent of the modes", "their mean diffusivity in mm²/s", "per cent of the conductivity at 300 K", "their mean participation ratio at Γ"], "by_wavenumber_per_cm": {"0 to 200": [3.4, 1.685, 20.9, 0.22], "200 to 400": [12.9, 0.852, 34.9, 0.31], "400 to 600": [15.6, 0.648, 24.2, 0.41], "600 to 800": [16.5, 0.507, 13.5, 0.42], "800 to 1000": [12.8, 0.355, 4.6, 0.3], "1000 to 1200": [12.6, 0.211, 1.5, 0.24], "1200 to 1400": [12.5, 0.093, 0.4, 0.17], "1400 to 1600": [7.4, 0.049, 0.1, 0.1], "1600 to 1800": [1.9, 0.017, 0.0, 0.05], "2000 to 2200": [0.1, 0.0, 0.0, 0.01], "2200 to 2400": [0.1, 0.0, 0.0, 0.01], "2800 to 3000": [0.8, 0.0, 0.0, 0.01], "3000 to 3200": [2.7, 0.001, 0.0, 0.01], "3200 to 3400": [0.6, 0.0, 0.0, 0.01]}}, "notes_on_the_results": {"remarks": ["3 of the 6 melts ended with crystallites or stacked layers, and are left out."]}, "run_times": ["r²SCAN+rVV10 relaxation, perturbation theory and Allen–Feldman sums in our DFT code, 3 runs (108 to 109 atoms): 272 to 364 s each on 16 vCPUs (AMD EPYC)."]}